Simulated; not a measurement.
{"fragment": "Al(CH3CH(CH2)CH3)3", "formula": "AlC12H27", "covered_by": "CH3CH(CH2)CH3*, 5 in the cell, or 2.5 a nm²", "abbreviations": {"CH3CH(CH2)CH3": "isobutyl, C4H9"}, "face": "Al₃Sc(111)", "about": "Part of a network of reactions for the thermal atomic layer deposition of Al3Sc on itself. The slab was cut from the crystal at rev-vdW-DF2's lattice (a = 4.094 Å), and is 7.3 Å thick, with its lowest 50% of atoms held and Al and Sc outermost. In rev-vdW-DF2 it had the lowest surface energy of 9 endings of 5 low-index faces that aren't polar, each in its smallest cell, at chemical potentials midway between those of the film's equilibria with its two neighbouring solids. In rev-vdW-DF2's tests of this slab with Cl, CO and an adatom, a finer k-mesh than the energies' moved an energy of adsorption by up to 0.03 eV (2.3%), a wider cell (where the site was the same) by 0.04 eV (2.8%), and more held layers by 0.11 eV (7.6%), where the percentages are of those energies' mean size.", "method": "Plane-wave PAW DFT in our DFT code. rev-vdW-DF2 made the structures and vibrations, from starts that learned potentials proposed, and r²SCAN+rVV10, optB88-vdW and RPBE are single points on those structures. optB88-vdW is close kin to rev-vdW-DF2, so their agreement shows little. RPBE has no dispersion, so it binds large fragments too weakly, to the slab and to each other. A star marks what is adsorbed. Energies are electronic, with no zero-point energy unless they say so. PET-MAD ran with D3 dispersion. The slab is Al84Sc28, with its lowest 56 atoms held, in a cell of 2.03 nm² by 30 Å, with a dipole correction. Its k-mesh is 2×2 shifted for structures and 2×2 shifted for energies, which are extrapolated from a Gaussian smearing of 0.2 eV. Each energy had a search for lower electronic states. rev-vdW-DF2's also tested for a magnet, and the other methods have spin only where it found one. In a bond or a structure the slab's atoms are marked (s) and the layer's (l), and z is from the slab's highest atom under the layer alone. Atoms count as bonded within 1.22 times the sum of their covalent radii plus 0.1 Å, and hollows of different stacking aren't told apart. Wavenumbers are with the slab held still, so by the reduced mass the stretch of a bond to one of its atoms is too low, by up to about half where that atom is much the lighter. The layer is held still too, so the stretch of a heavy atom's bond to one of its light atoms can be several times too low. The layer's copies are spectators, and whatever the equation names is added to them. Every structure has that same count, which stay whole on the slab but are arranged anew, and its energy is taken against the layer alone, as its own search arranged it, which needn't be the lowest way. What is added can squeeze the spectators into the rest of a small cell, which can cost more than on a wide face at this coverage. Only a metal atom that is added, bare or in a complex, may bond to spectators, and not if one of its ligands is their like. Any other bond to one counts as another species, and so as another step. Whether such a layer would form, or last at a process's temperature, isn't tested here.", "the_layer_alone_in_rev-vdW-DF2": {"copies_by_their_bonds": {"C to 1 Al and 1 Sc; H to 1 Sc": 5}}, "known_errors": ["Against 9 binding energies of H, O and small molecules on Ru, Rh and Ir, derived from measurements, the mean absolute error was 0.33 eV (29% of the mean size) in rev-vdW-DF2, 0.49 (43%) in r²SCAN+rVV10, 0.33 (29%) in optB88-vdW and 0.29 (25%) in RPBE. In rev-vdW-DF2, all of them were too strong. RPBE's error is mostly that of NH₃ and two alkanes, which it binds too weakly or not at all. In rev-vdW-DF2, 7 differences between them of over 0.2 eV (0.61 on average) were 25% off, and 100% had the right sign. So rev-vdW-DF2 missed our pass mark (0.2 eV and 25%, with differences under 50% off and 85% right in sign). Trends between faces are barely tested. No measured case had a halogen, a precursor or a large ligand, or was on Mo or a compound.", "In all 26 whole reactions that were checked against tabulated enthalpies (of metal halides, carbonyls and RuO₄), all four methods put the way from the gaseous precursor to the film too far uphill, by a mean 1.6 to 1.9 eV a molecule (47% to 57% of the mean size). Their spread doesn't show this error, and how it's shared among the steps is unknown.", "That check is of clean faces. Among spectators only two values were checked, water's binding among O on Ru and CO's barrier to burning among O on Rh (with 0.44 of a layer, against the measured 0.5), and the mean absolute error was 0.18 eV (20% of the mean size) in rev-vdW-DF2, 0.33 (37%) in r²SCAN+rVV10, 0.18 (21%) in optB88-vdW and 0.27 (30%) in RPBE. These are too few for a pass.", "A lower arrangement may exist. A fragment that is no step's reactant has seldom had such a start.", "Of 161 random states and tops on covered faces, a search twice as long from another seed found one lower by over 0.1 eV for 29 (18%), by 1.12 eV at most, and only a higher one for 25. It found one for 1 of the 2 that had none.", "In 14 random cases with no spin in the narrower cells, VASP's r²SCAN+rVV10 gave the saddles' heights over their two ends within 0.008 eV of this program's on average (1.0% of their mean size), and 0.04 eV at worst."], "search": "The learned potential PET-MAD relaxed 56 starts, and then 72 changes to the lowest. The starts brought the free molecule down onto the layer or into a hole in it, or took its poses from the clean face, so a lower form may lie behind a barrier. Another learned potential relaxed the lowest again. DFT relaxed 5 of the proposed structures.", "reaction": "Al(CH3CH(CH2)CH3)3(g) → Al(CH3CH(CH2)CH3)3*", "its_energy_eV": {"covered": {"rev-vdW-DF2": -1.19, "r²SCAN+rVV10": -1.25, "optB88-vdW": -1.49, "RPBE": 2.14, "range": "3.63 eV, 239% of their mean size (0.30 eV without RPBE)", "signs": "differ, but only by RPBE's"}, "clean": {"rev-vdW-DF2": -1.57, "r²SCAN+rVV10": -1.59, "optB88-vdW": -1.68, "RPBE": 0.37}}, "rise_from_the_clean_face_eV": {"rev-vdW-DF2": 0.37, "r²SCAN+rVV10": 0.34, "optB88-vdW": 0.19, "RPBE": 1.77, "range": "1.58 eV, 237% of their mean size (0.18 eV without RPBE)", "signs": "agree"}, "in_rev-vdW-DF2": {"bonded": "Al to 1 Al and 1 Sc; H to 1 Sc (×2)", "bonded_on_the_clean_face": "Al to 1 Al and 1 Sc; C to 1 Sc; H to 1 Sc", "bonds_to_the_slab_Å": {"Al1–Al(s)": [2.87], "Al1–Sc(s)": [3.37], "H3–Sc(s)": [2.17], "H35–Sc(s)": [2.29]}, "own_bonds_Å": {"Al1–C2": 2.04, "C2–C5": 1.55, "C5–C7": 1.52, "C5–C11": 1.53, "Al1–C15": 2.04, "C15–C18": 1.53, "C18–C20": 1.54, "C18–C24": 1.53, "Al1–C28": 2.02, "C28–C31": 1.54, "C31–C33": 1.53, "C31–C37": 1.53}, "bader_charge_e": -0.39, "bader_charges_e": {"Al1": 2.02, "C2": -0.66, "C5": 0.09, "C7": 0.02, "C11": 0.02, "C15": -0.62, "C18": 0.09, "C20": 0.02, "C24": -0.03, "C28": -0.64, "C31": 0.08, "C33": -0.03, "C37": 0.02}, "work_function_eV": {"the_layer_alone": 3.83, "with_it": 3.69}, "wavenumbers_cm-1": "52 57 57 67 69 76 81 92 95 105 118 126 135 151 161 186 196 223 236 243 260 265 286 299 314 332 337 377 382 400 410 422 453 516 545 564 602 626 632 795 805 811 872 896 914 917 930 932 934 942 957 987 1000 1020 1036 1052 1058 1127 1135 1141 1146 1148 1164 1178 1185 1230 1284 1285 1288 1289 1301 1309 1311 1320 1343 1348 1351 1360 1376 1396 1398 1407 1408 1427 1432 1435 1436 1438 1442 1447 1451 1461 1469 2673 2767 2792 2850 2856 2864 2876 2887 2901 2905 2913 2914 2917 2918 2925 2929 2933 2971 2972 2989 2992 2992 2995 2995 3002 3004 3019", "to_the_nearest_spectators_Å": ["H36–H(l) 2.04", "H4–H(l) 2.05", "H8–H(l) 2.11"], "structure_Å": "Al1 0.00 0.00 2.46; C2 1.54 1.33 2.60; H3 2.35 1.28 1.83; H4 1.03 2.30 2.45; C5 2.36 1.42 3.92; H6 2.98 2.34 3.86; C7 3.30 0.23 4.05; H8 3.94 0.14 3.16; H9 2.74 -0.71 4.15; H10 3.96 0.33 4.93; C11 1.47 1.55 5.16; H12 2.09 1.68 6.06; H13 0.85 0.65 5.30; H14 0.79 2.41 5.09; C15 -1.65 1.01 3.10; H16 -1.20 1.65 3.89; H17 -2.03 1.74 2.35; C18 -2.83 0.25 3.72; H19 -2.44 -0.49 4.44; C20 -3.76 1.20 4.49; H21 -4.19 1.95 3.81; H22 -3.21 1.74 5.28; H23 -4.59 0.65 4.97; C24 -3.66 -0.51 2.68; H25 -4.50 -1.06 3.14; H26 -3.03 -1.25 2.13; H27 -4.10 0.22 1.97; C28 0.04 -1.75 3.48; H29 0.03 -1.35 4.52; H30 -0.96 -2.21 3.37; C31 1.14 -2.83 3.36; H32 1.98 -2.42 2.77; C33 0.62 -4.07 2.62; H34 1.45 -4.72 2.28; H35 -0.02 -3.75 1.77; H36 -0.03 -4.67 3.27; C37 1.70 -3.26 4.72; H38 2.49 -4.02 4.60; H39 0.90 -3.71 5.33; H40 2.12 -2.42 5.28; Sc(s) 1.64 1.22 -0.22; Al(s) -1.07 0.26 -0.19; Sc(s) 0.59 -4.43 -0.32; H(l) -1.57 -5.64 4.19; H(l) 1.36 4.31 2.25; H(l) 5.02 1.56 2.04"}, "run_times": ["a search for a fragment's layers with the learned potential PET-MAD (268 atoms): 8,080 s on 16 vCPUs (Intel Xeon).", "anneals by molecular dynamics, and relaxations with a learned potential, and not DFT (177 atoms): 40 s on one shared H100.", "relaxations with a learned potential, and not DFT, 2 runs (177 to 217 atoms): 1 to 4 s each on one shared H100.", "rev-vdW-DF2 relaxation of a slab in our DFT code, 9 runs (177 to 217 atoms): 182 to 470 s each on 16 vCPUs (AMD EPYC, Intel Xeon).", "rev-vdW-DF2 single point on a slab in our DFT code, with a search for lower electronic states, 7 runs (177 to 217 atoms): 55 to 457 s each on 16 vCPUs (AMD EPYC, Intel Xeon).", "a search for a fragment's poses with the learned potential PET-MAD (152 atoms): 2,147 s on 16 vCPUs (Intel Xeon).", "a search for a fragment's poses among spectators with the learned potential PET-MAD (217 atoms): 3,708 s on 16 vCPUs (AMD EPYC).", "r²SCAN+rVV10 single point on a slab in our DFT code, with a search for lower electronic states, 4 runs (177 to 217 atoms): 143 to 535 s each on 16 vCPUs (AMD EPYC, Intel Xeon).", "optB88-vdW single point on a slab in our DFT code, with a search for lower electronic states, 4 runs (177 to 217 atoms): 42 to 100 s each on 16 vCPUs (AMD EPYC, Intel Xeon).", "RPBE single point on a slab in our DFT code, with a search for lower electronic states, 4 runs (177 to 217 atoms): 44 to 127 s each on 16 vCPUs (AMD EPYC, Intel Xeon).", "rev-vdW-DF2 force constants of an adsorbate by finite differences in our DFT code, 7 runs (217 atoms): 845 to 2,324 s each on 16 vCPUs (AMD EPYC, Intel Xeon).", "rev-vdW-DF2 relaxation with a molecule's height held in our DFT code, with the learned potential PET-MAD choosing the steps, 2 runs (217 atoms): 363 to 948 s each on 16 vCPUs (Intel Xeon)."]}